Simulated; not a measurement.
{"formula": "SrMo3O6(PO4)2", "space_group": "P2_1/m", "property": "lattice thermal conductivity", "of": {"temperature_K": 300}, "method": {"name": "the phonons' Boltzmann equation with three-phonon, four-phonon and isotope scattering but none by spins, and wave-like tunnelling between branches, on forces from r²SCAN+U", "program": "The DFT code, and phono3py 4.13, with our own scripts for the force constants, the four-phonon rates and the isotopes' scattering", "known_error": "In our test of r²SCAN near 300 K on 44 crystals that are bonded in three dimensions, it lay typically 13% above single crystals' measured values and 50% above polycrystals', and one in ten was off by a factor of 2. None of those was a metal or a magnet, or held hydrogen. Our first tests had four-phonon rates from the quartic constants alone. With this record's method, on r²SCAN's or r²SCAN+rVV10's forces from the DFT code, 68 crystals' conductivities near 300 K lay a median of 12% above their measured values, and missed them by a factor of 1.3 on average. Most of those have no molecular ion."}, "notes": ["The conductivity is a mean over directions, for the perfect lattice as it is at 0 K, whether or not that survives to this temperature.", "The force constants were fitted to the forces in 70 randomly displaced supercells, with Born charges found by perturbation theory with PBEsol+U, on the crystal as relaxed in that, with a U of 4.38 eV on Mo.", "The forces are those of the ferrimagnetic state that was calculated, at 0 K. Heat that the spins carry is left out, and so is their scattering of phonons. That scattering would lower the lattice's part, above all where the spins are disordered. In our test at 300 K, MnF₂, MnO and MnTe, and NiO and Fe₂O₃ with a U, came out at 0.7 to 1.4 times their measured conductivities, but Cr₂O₃ at 3.4 times.", "The strongest bonds set the cubic forces' share, which says little of a loosely held atom.", "The carriers' medians are weighted by the heat that each mode carries, and that of the free path needn't be the product of the other two. These medians follow whichever modes still carry the heat, so more scattering can raise them.", "The carriers' speed along a direction is only its part that way, and the figures that name no direction are of the mean.", "Branches are counted from the lowest at each wavevector.", "The phonons' mesh has 105 wavevectors, and a listed mode's share of the heat is that of all its equivalent wavevectors together. The modes nearest Γ also stand for the longer waves that the mesh misses, so their shares, and those of the lowest frequencies, depend on the mesh.", "Tunnelling between branches is in the conductivity, and is left out of the shares of the heat and of the medians.", "An element's sites are numbered in the order in which the structure lists them.", "The heat capacity and the diffusivity too are the vibrations' alone.", "Wavevectors q are in the reciprocal axes of the conventional cell.", "The remaining notes are on the crystal's structure and ground state.", "The gap in r²SCAN+U may be too narrow, but a U on Mo or W can also open a gap in a crystal that is really a metal.", "r²SCAN+U can choose the wrong magnetic order, or give one to a crystal that really has none.", "A U can give moments to a compound with one d electron that really has none, as it does the metal SrVO₃, and VO₂, whose ions really pair."], "caution": "The crystal's structure or ground state is in some doubt; see the notes after the results.", "structure": {"cell": {"a": 8.36, "b": 6.441, "c": 10.668, "beta": 112.74}, "sites": [["Sr", "2e", 0.0111, 0.25, 0.2471], ["Mo", "2e", 0.3352, 0.25, 0.8766], ["Mo", "2e", 0.748, 0.25, 0.5126], ["Mo", "2e", 0.7613, 0.25, 0.8337], ["P", "2e", 0.3431, 0.25, 0.5612], ["P", "2e", 0.3785, 0.25, 0.1998], ["O", "2e", 0.2742, 0.25, 0.6739], ["O", "2e", 0.4377, 0.25, 0.0805], ["O", "2e", 0.5349, 0.25, 0.3331], ["O", "2e", 0.5412, 0.25, 0.6149], ["O", "2e", 0.5589, 0.25, 0.8848], ["O", "2e", 0.8717, 0.25, 0.7029], ["O", "2e", 0.8944, 0.25, 0.4392], ["O", "2e", 0.9289, 0.25, 0.9854], ["O", "4f", 0.2154, 0.0269, 0.861], ["O", "4f", 0.2594, 0.0637, 0.1921], ["O", "4f", 0.2648, 0.0633, 0.4664]], "relaxed_in": "r²SCAN+U (U = 2.7 eV on Mo)", "starting_structure": "a measured one from the Crystallography Open Database"}, "values": {"conductivity_W_per_m_K": 2.0, "conductivity_by_axis_W_per_m_K": {"a": 1.3, "b": 2.7, "c": 2.1}, "principal_conductivities_W_per_m_K": [1.3, 2.1, 2.7], "isotopically_pure_conductivity_W_per_m_K": 2.0, "conductivity_in_100_nm_grains_W_per_m_K": 1.7, "conductivity_by_axis_within_one_100_nm_grain_W_per_m_K": {"a": 1.1, "b": 2.3, "c": 1.8}, "frequency_below_which_heat_is_carried_in_100_nm_grains_cm-1": {"50%": 63, "90%": 251}, "percent_of_heat_by_the_lowest_three_branches_in_100_nm_grains": 50, "lattice_thermal_diffusivity_mm2_per_s": 0.94, "isochoric_heat_capacity_MJ_per_m3_K": 2.16, "heat_carriers": {"median_free_path_nm": 16, "median_speed_km_per_s": 2.4, "median_lifetime_ps": 5.1, "percent_of_heat_capacity_that_carries_half_the_heat": 0.85}, "heat_carriers_along_the_best_direction": {"median_speed_km_per_s": 2.0, "median_lifetime_ps": 4.0, "percent_of_heat_capacity_that_carries_half_the_heat": 0.8}, "heat_carriers_along_the_worst_direction": {"median_speed_km_per_s": 2.0, "median_lifetime_ps": 11, "percent_of_heat_capacity_that_carries_half_the_heat": 0.18}, "frequency_below_which_heat_is_carried_cm-1": {"50%": 52, "90%": 209}, "percent_of_heat_by_frequency_cm-1": {"0 to 50": 47, "50 to 100": 31, "100 to 150": 9, "150 to 200": 2, "200 to 250": 2, "250 to 300": 2, "300 to 350": 1, "over 350": 5}, "percent_of_heat_by_branch": {"1": 20, "2": 24, "3": 13, "4": 4, "5": 7, "6": 3, "7 to 120": 30}, "modes_that_carry_the_most_heat": [{"branch": 3, "at": "q = (0, 1/7, 0)", "equivalent_wavevectors": 2, "frequency_cm-1": 47, "speed_km_per_s": 4.8, "lifetime_ps": 14, "percent_of_heat": 4.1}, {"branch": 3, "at": "q = (1/5, 0, 0)", "equivalent_wavevectors": 2, "frequency_cm-1": 40, "speed_km_per_s": 4.3, "lifetime_ps": 12, "percent_of_heat": 3.6}, {"branch": 2, "at": "q = (1/5, 1/7, 0)", "equivalent_wavevectors": 4, "frequency_cm-1": 37, "speed_km_per_s": 3.1, "lifetime_ps": 14, "percent_of_heat": 3.4}, {"branch": 2, "at": "q = (0, 1/7, 1/3)", "equivalent_wavevectors": 4, "frequency_cm-1": 49, "speed_km_per_s": 3.5, "lifetime_ps": 8.1, "percent_of_heat": 3.1}, {"branch": 7, "at": "q = (0, 0, 1/3)", "equivalent_wavevectors": 2, "frequency_cm-1": 73, "speed_km_per_s": 5.3, "lifetime_ps": 5.1, "percent_of_heat": 2.8}, {"branch": 5, "at": "q = (1/5, 0, −1/3)", "equivalent_wavevectors": 2, "frequency_cm-1": 68, "speed_km_per_s": 5.1, "lifetime_ps": 5.0, "percent_of_heat": 2.6}, {"branch": 1, "at": "q = (0, 1/7, 0)", "equivalent_wavevectors": 2, "frequency_cm-1": 14, "speed_km_per_s": 2.5, "lifetime_ps": 29, "percent_of_heat": 2.3}, {"branch": 2, "at": "q = (0, 0, 1/3)", "equivalent_wavevectors": 2, "frequency_cm-1": 34, "speed_km_per_s": 3.0, "lifetime_ps": 12, "percent_of_heat": 2.3}], "heat_capacity_weighted_anharmonic_linewidth_percent_of_frequency": 2.2, "cubic_forces_at_classical_thermal_displacements_percent_of_harmonic": 14, "four_phonon_percent_of_heat_carrying_phonons_scattering": 10, "tunnelling_percent_of_conductivity": 18}, "ground_state": {"method": "r²SCAN+U", "program": "dft", "energy_above_hull_meV_per_atom": 1, "magnetic_order": "ferrimagnetic", "kind_of_order_is_decided_in_this_method": false}, "notes_on_the_results": {"notes": ["The isotopes' scattering is by Tamura's formula, with each atom's density of modes from our own sum over 8,333 wavevectors, in place of phono3py's widths.", "The four-phonon rates are our own sum of the golden rule. Beside the quartic constants, their amplitude has the cubic ones in second order, which cancel much of the quartic term where stiff bonds swing.", "Resonances, which the three-phonon rates already count, are subtracted from the four-phonon ones, and a rate that then falls below zero is set to zero.", "The direction of the lowest principal value lies 8° from the normal to b and c.", "The conductivity along c may not be converged, since the mesh of phonons has no more wavevectors along c than the coarser one that checks it.", "The conductivity would be 9% higher without four-phonon scattering, and unchanged in the relaxation-time approximation.", "Our own correction for the longest sound waves, which phono3py's mesh samples poorly, gives 15% of the conductivity.", "The grains' walls are taken to scatter every phonon. The conductivity in grains includes 0.36 W/(m K) of tunnelling, which was calculated again with the walls' scattering added to the modes' widths. The values by axis within one grain include tunnelling.", "Tunnelling isn't calculated again for the mean values without four-phonon scattering and with one isotope of each element, but is held at 0.36 W/(m K).", "By the fitted force constants, the lowest optical mode at Γ is 46 cm⁻¹, moving the atoms mostly along b, with 54% of its kinetic energy on Sr, 28% on O and 18% on Mo (16% on Mo1); and the lowest mode of the waves that double the cell, at q = (1/2, 0, 0), is 30 cm⁻¹, moving the atoms mostly along b, with 41% of its kinetic energy on Mo (18% on Mo2 and 12% on Mo3), 39% on O and 13% on P. Under 40 cm⁻¹ the fit can be off by tens of cm⁻¹, and can hide a weak instability. A mode can be low because its atoms are heavy, so these shares needn't show which atom is held most loosely.", "A separate calculation of its harmonic spectrum, by frozen waves, found no imaginary mode at its own wavevectors.", "The remaining notes are on the crystal's structure and ground state.", "Its opposed Mo moments are equal, as in an antiferromagnet, and it counts as ferrimagnetic only because no symmetry relates their sites.", "A U works against bonds between atoms of Mo or W, and favours moments in their place. In this crystal, atoms of Mo or W have moments, and their polyhedra share edges or faces. Not all such neighbours really bond. But if these do, their moments, their couplings and the gap may be false, and a form with shorter bonds may be more stable. An oxide may also seem much more stable than it is: of 36 with such moments, the U lowered the energy above the hull in 28, and by over 100 meV per atom in 11."]}, "run_times": {"this_property": ["Drawing of randomly displaced supercells: 6 s on 4 vCPUs (AMD EPYC).", "r²SCAN+U single point, 74 runs (spin-polarised): from 45 s (120 atoms, 4 k-points) to 7.6 min (200 atoms, 12 k-points) on 16 vCPUs (AMD EPYC), summing to 2.3 h.", "PBEsol+U single point, 3 runs (40 atoms, spin-polarised): from 15 s (24 k-points) to 33 s (72 k-points) on 16 vCPUs (AMD EPYC), summing to 64 s.", "PBEsol+U search for the lowest filling of the orbitals (40 atoms, 9 k-points, spin-polarised, light settings): 3.7 min on 4 vCPUs (AMD EPYC).", "PBEsol+U relaxation (40 atoms, 24 k-points, spin-polarised, 7 steps): 30 s on 16 vCPUs (AMD EPYC).", "PBEsol+U single point with band energies, 2 runs (40 atoms, 72 k-points, spin-polarised): 45 s (bands at 27 k-points) and 67 s (bands at 62 k-points) on 16 vCPUs (AMD EPYC).", "PBEsol+U DFPT permittivity and Born charges with their ground state (40 atoms, 36 k-points, further k-points of its own for the field's response, spin-polarised): 5.1 min on 16 vCPUs (AMD EPYC).", "phono3py and our own script, phonon Boltzmann transport with three-phonon scattering and randomly sampled four-phonon processes, after a fit of force constants to given forces (40 atoms, 105 three-phonon q-points): 20 min on 16 vCPUs (AMD EPYC).", "Together these used 44 vCPU-hours."]}}